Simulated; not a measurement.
{"formula": "Rb2LiUCl6", "space_group": "Fm-3m", "property": "orbital make-up of the electronic states", "method": {"name": "r²SCAN+U (U = 1 eV on uranium), with Löwdin's projections of the states", "program": "dft", "known_error": "We haven't tested it with a U on an f shell, and without a U another choice of orbitals often changes a share by 10 to 60% of itself, and typically moves a centre by 0.1 eV, or by 0.3 for an early metal's d and 0.7 for a metal's p."}, "notes": ["The DFT code projects the states on free atoms' orbitals, made orthogonal by Löwdin's method, and our own script averages over energy, so counts and shares are approximate.", "A shell's centre is the mean energy of the middle 80% of its filled states, over all its element's atoms, and its marks are the means around their 10% and 90% points. Its count includes its share of the bonds, so a formally empty shell has one too.", "Energies are from the valence-band top, and states are counted down to −12 eV, or −17 for Rb 4p, U 6d and Cl 3p. A shell may have gaps between its marks, so its centre is a mean and needn't be a level. Weight in a distant band can pull a mark far out, and the centre too.", "The U lowers the filled states of the shell that it acts on and raises the empty ones, so these figures depend on its size.", "In reality the 5f states of U are much changed by spin–orbit coupling and by correlation, which are left out, so their figures are only a rough guide.", "The shares of the highest filled and the lowest empty state are means over any states that are degenerate with them. Those within 0.3 eV can differ, since a flatter band nearby can outweigh that state.", "The rest of the states lies in shells that aren't named, such as most elements' outer s, or in no orbital, as between the atoms. At the lowest empty state it is so large that the named shells are a poor description. Most metals' empty p shells aren't projected on, so their neighbours' counts and shares take in part of that weight.", "The d shell of U is wide enough to take in part of the neighbours' states, so its weight in the filled states can be too high.", "These states are calculated without spin–orbit coupling, which would split Rb 4p.", "The remaining notes are on the crystal's structure and ground state.", "The ground state's moments on uranium are the spins alone, without the orbital moments that spin–orbit coupling brings. The real moments on uranium, and their order, may be quite different, or they may vanish.", "In our tests on UO₂, CeO₂ and CeF₃, the gap in r²SCAN+U was about 1 to 3 eV too narrow (against the measured gaps in Chen and Kaltsoyannis, J. Phys. Chem. C 126, 11426, 2022; Lukens et al., Chemical Science, 2023; and Itoh et al., Journal of Luminescence, 2009).", "With spin–orbit coupling a gap in r²SCAN+U is usually too narrow, so it needn't be nearer the real one than the gap without.", "r²SCAN+U can choose the wrong magnetic order, or give one to a crystal that really has none."], "caution": "The crystal's structure or ground state is in some doubt; see the notes after the results.", "structure": {"cell": {"a": 10.576}, "sites": [["Rb", "8c", 0.25, 0.25, 0.25], ["Li", "4a", 0, 0, 0], ["U", "4b", 0.5, 0.5, 0.5], ["Cl", "24e", 0.241, 0, 0]], "relaxed_in": "r²SCAN+U (U = 1 eV on uranium)", "starting_structure": "a calculated one from the Alexandria database"}, "values": {"filled_shells": {"Rb 4p": {"electrons_per_atom": 6.0, "centre_eV": -12.06, "lower_mark_eV": -12.1, "upper_mark_eV": -12.0}, "U 6d": {"electrons_per_atom": 1.8, "centre_eV": null, "lower_mark_eV": null, "upper_mark_eV": -4.2}, "U 5f": {"electrons_per_atom": 3.3, "centre_eV": -0.15, "lower_mark_eV": -2.5, "upper_mark_eV": 0.0}, "Cl 3p": {"electrons_per_atom": 5.6, "centre_eV": -4.27, "lower_mark_eV": -5.3, "upper_mark_eV": -3.5}}, "shares_within_0.3_eV_of_the_valence_band_top_percent": {"U 5f": 95, "Cl 3p": 4}, "shares_within_0.3_eV_of_the_conduction_band_bottom_percent": {"U 5f": 64, "U 6d": 22, "Cl 3p": 6, "the rest": 9}, "shares_of_the_highest_filled_state_percent": {"U 5f": 94, "Cl 3p": 6}, "shares_of_the_lowest_empty_state_percent": {"the rest": 100}, "other_spins_edge_below_the_valence_band_top_eV": 3.25, "other_spins_edge_above_the_conduction_band_bottom_eV": 0.05, "top_and_bottom_have_opposite_spins": false}, "ground_state": {"method": "r²SCAN+U", "program": "dft", "energy_above_hull_meV_per_atom": 42, "magnetic_order": "ferromagnetic", "kind_of_order_is_decided_in_this_method": false}, "notes_on_the_results": {"notes": ["Part of U 6d lies far down, among the s bands, which pull its lower mark down to −16.5 eV, and can pull its centre too, which comes out at −6.94 eV, so neither is given as a value.", "The highest energy at which Rb 4p holds most of the states is −12.03 eV, and the next band begins 5.90 eV above that.", "The remaining notes are on the crystal's structure and ground state.", "The magnetic order is undecided, since the lowest states are too close to rank with confidence. The spins lie 7.5 Å or more apart and hardly couple, so they would be paramagnetic at all but the lowest temperatures.", "The electrons with a U may settle in several states, and this is the lowest that a search found in this cell."]}, "run_times": {"this_property": ["r²SCAN+U single point with density of states (10 atoms, 4×4×4 k-mesh, 9×9×9 k-mesh for the density of states, spin-polarised): 18 s on 16 vCPUs (Intel Xeon)."]}}